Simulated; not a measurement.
{"formula": "Ag6BiF12", "space_group": "P-1", "property": "band gap", "method": {"name": "HSE06, without phonons or spin–orbit coupling, but for the values that name the coupling", "program": "dft", "known_error": "We have no test on such magnets, and in our tests on 44 magnetic insulators of 3d metals HSE06 missed the measured gap by 0.7 eV on average."}, "notes": ["Whether the gap is direct is judged in the zone of the magnetic cell, which is twice as large as the crystal's primitive cell and folds its bands.", "That is with the moments along c, and is only an estimate, since a magnet's band edges may be other states in the two methods.", "The remaining notes are on the crystal's structure and ground state.", "r²SCAN can choose the wrong magnetic order, or give one to a crystal that really has none."], "caution": "The crystal's structure or ground state is in some doubt; see the notes after the results.", "values": {"band_gap_eV": 0.99, "gap_type": "indirect, but nearly direct", "least_direct_gap_eV": 1.01, "band_gap_with_spin_orbit_eV": 0.98, "sizes_of_the_largest_moments_within_atomic_spheres_μB": {"Ag": 0.59, "F": 0.14}}, "structure": {"cell": {"a": 6.767, "b": 8.633, "c": 10.451, "alpha": 92.17, "beta": 90.08, "gamma": 106.97}, "sites": [["Ag", "2i", 0.0819, 0.4703, 0.3295], ["Ag", "2i", 0.0925, 0.9916, 0.838], ["Ag", "2i", 0.1887, 0.4027, 0.9823], ["Ag", "2i", 0.1938, 0.8712, 0.4791], ["Ag", "2i", 0.3554, 0.298, 0.6029], ["Ag", "2i", 0.3765, 0.7844, 0.1097], ["Bi", "2i", 0.4542, 0.2133, 0.2365], ["F", "2i", 0.0744, 0.3488, 0.5089], ["F", "2i", 0.0784, 0.5604, 0.143], ["F", "2i", 0.1107, 0.026, 0.612], ["F", "2i", 0.1237, 0.2449, 0.1677], ["F", "2i", 0.1857, 0.944, 0.1808], ["F", "2i", 0.2279, 0.7083, 0.6886], ["F", "2i", 0.2842, 0.2343, 0.8362], ["F", "2i", 0.3143, 0.7211, 0.3578], ["F", "2i", 0.3676, 0.935, 0.892], ["F", "2i", 0.4171, 0.0985, 0.4324], ["F", "2i", 0.44, 0.4305, 0.3469], ["F", "2i", 0.4648, 0.6327, 0.9321]], "relaxed_in": "r²SCAN", "starting_structure": "a calculated one from the Alexandria database"}, "ground_state": {"method": "r²SCAN", "program": "dft", "energy_above_hull_meV_per_atom": 30, "band_gap_eV": 0.26, "band_gap_with_spin_orbit_eV": 0.25, "magnetic_order": "antiferromagnetic", "kind_of_order_is_decided_in_this_method": false}, "notes_on_the_results": {"notes": ["The gap with spin–orbit coupling is HSE06's, less the 0.01 eV that the coupling takes from the gap in r²SCAN on this structure.", "The coupling changes the ground state's gap, and its direct gaps on average, by so little that the bands are taken not to be inverted by it.", "The remaining notes are on the crystal's structure and ground state.", "The crystal's relaxation began in space group R-3 with 19 atoms in the primitive cell, and didn't keep that symmetry.", "Against the structure on which the magnetic orders were first compared, the lowest one's relaxation strains the crystal by up to 2.0% and shifts atoms by up to 1.49 Å.", "The ground state's band edges weren't searched for again with spin–orbit coupling, so its gap with that may be too wide."]}, "run_times": {"this_property": ["HSE06 single point with band energies, 2 runs (76 atoms, 4 k-points, spin-polarised): 3.0 min (bands at 3 k-points) and 6.4 min (bands at 7 k-points) on 32 vCPUs (AMD EPYC).", "PBEsol+U single point, 2 runs (76 atoms, 4 k-points, spin-polarised): 19 to 21 s each on 16 vCPUs (AMD EPYC).", "PBEsol+U search for the lowest filling of the orbitals (76 atoms, 4 k-points, spin-polarised, light settings): 63 s on 16 vCPUs (AMD EPYC).", "HSE06 single point with band energies (76 atoms, 4 k-points, bands at 3 k-points, spin-polarised): 61 min on 32 vCPUs (AMD EPYC).", "Together these used 38 vCPU-hours."]}}